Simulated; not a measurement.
{"material": "Cmcm TiSi₂(010) on Pm-3m SmRh(100)", "family": "joints between two conductors", "design": {"substrate": "SmRh", "film": "TiSi2 Cmcm", "fit": 1}, "method": "One abrupt interface between two stoichiometric slabs in vacuum, at 0 K, with the film strained to the substrate. Indices are on the axes of each space group's standard setting. Each crystal was relaxed beforehand in r²SCAN+rVV10 in VASP. The learned potential PET-MAD ranked its faces and endings, and with D3 chose the arrangement, and but for magnetic metals and some other magnets set the film's thinning and inner displacements and each slab's far face, which DFT holds as they are. r²SCAN+rVV10 in our DFT code (PAW, 480 eV, dipole correction) relaxed up to 6 Å on each side of the interface, and the same atoms of each slab alone, for up to three pairs of endings. The values are those of the pair with the highest work of separation less the cost of its two cuts, which is the potential's less what the bare slabs gain in DFT.", "check_against_measurements": {"summary": "The works were compared with published values for 30 pairs. The 6 pairs of solid elements, whose values rest on estimated surface energies, were 0.27 J/m² off (root mean square), but the 24 of a metal on a carbide, nitride or boride, mostly measured as liquid drops and then raised by 28% (the median by which the solid metals' calculated surface energies exceed their liquids' measured surface tensions), were 1.3 J/m² too high on average, and their differences hardly beat predicting none (1.15 against 1.26 J/m²). The work functions of 41 faces, nearly all of elements, were 0.31 eV off, and 0.11 eV too low on average. Works between other compounds, and the distance, are unchecked. About a fifth of the library was added after this comparison: most of its magnets, ordered alloys and semimetals, every crystal of over 24 atoms, and those with Pr, Nd or a noble gas.", "properties": {"work of separation": {"bar": "missed, with an error in a change of 1.18 J/m², against a bar of 0.45 and 1.44 for predicting no change", "least_change_taken_as_resolved": "1.45 J/m²"}, "contact potential": {"bar": "missed, with an error in a change of 0.41 eV, against a bar of 0.30 and 0.82 for predicting no change", "least_change_taken_as_resolved": "0.45 eV"}}}, "known_limit": "Where our DFT code holds a lanthanide's 4f shell in the core, it uses pslibrary's PAW files with an added f projector. That projector was set by agreement with VASP, so a repeat in VASP isn't wholly independent.", "warnings": ["The 4f electrons of Sm are held in the core, as for a trivalent atom, by pslibrary's PAW files with an added f projector that was set by agreement with VASP.", "Nothing tests whether the two crystals would react, or whether this interface could be grown. Other faces, endings or oxygen contents can give very different values."], "substrate": {"formula": "SmRh", "space_group": "Pm-3m", "lattice_lengths_A": [3.468, 3.468, 3.468], "face": "(100)", "cells_in_the_ending": 1, "outer_planes_before_relaxing": "Rh, Sm at 1.7 Å", "bare_work_function_eV": 4.2}, "film": {"formula": "TiSi2", "space_group": "Cmcm", "lattice_lengths_A": [3.522, 13.501, 3.563], "face": "(010)", "cells_in_the_ending": 1, "outer_planes_before_relaxing": "Si₂, Ti at 2.0 Å, Si at 2.6 Å", "note": "The lattice lengths are the unstrained crystal's, and the bare levels the strained film's.", "bare_work_function_eV": 5.32}, "fit": "1 cell of TiSi₂(010) on 1 of SmRh(100), with [001] along [010], in 12.0 Å² and 20 atoms; the film is strained by −1.5% and −2.7% in the plane and +1.2% along its normal", "values": {"work_of_separation_J_per_m2": 5.17, "shortest_distance_across_A": 2.37, "contact_potential_eV": 1.11}, "standard_errors": {}, "definitions": {"work_of_separation_J_per_m2": "The energy to part the interface into two relaxed slabs, with the film still strained.", "shortest_distance_across_A": "The shortest distance between an atom of the substrate and one of the film.", "contact_potential_eV": "The film's work function less the substrate's, on the bare faces that join."}, "search": ["the learned potential PET-MAD, with D3's dispersion, relaxed 48 placings of 6 pairs of endings, and has a work of separation of 5.32 J/m² for this one", "SmRh ends, before relaxing and in one cell of its face, in Rh, Sm at 1.7 Å", "TiSi₂ ends, before relaxing and in one cell of its face, in Si₂, Ti at 2.0 Å, Si at 2.6 Å", "the potential has no spin, and was given Y in place of Sm"], "other_endings": ["in the same DFT with TiSi₂ ending in Si, Ti at 0.6 Å, Si₂ at 2.6 Å, which ranks 0.54 J/m² behind: contact potential +0.07 eV and work of separation 4.43 J/m² (its joined cell's furthest atom, of Rh, moved 0.40 Å)", "in the same DFT with TiSi₂ ending in Ti, Si at 0.6 Å, Si at 2.2 Å, Ti at 2.8 Å, which ranks 0.93 J/m² behind: contact potential −0.47 eV and work of separation 4.24 J/m² (its joined cell's furthest atom, of Rh, moved 0.21 Å)"], "bonding": "shortest distance across 2.37 Å (Si–Rh, the film's atom first); contacts within 1.17 times their covalent radii and 0.7 Å of both atoms' shortest: Si–Rh 33.3 per nm² at 2.37 Å", "structure": {"cell_A": [[3.468, 0.0, 0.0], [0.0, 3.468, 0.0], [0.0, 0.0, 38.4]], "symbols": "Sm Rh Sm Rh Sm Rh Sm Rh Ti Si Si Ti Si Si Ti Si Si Ti Si Si", "substrate_atoms": 8, "positions_from_the_learned_potential_A": [[0.0, 0.0, 6.92], [1.73, 1.73, 8.44], [0.0, 0.0, 10.21], [1.73, 1.73, 11.84], [0.0, 0.0, 13.57], [1.74, 1.74, 15.27], [0.01, 0.02, 16.88], [1.75, 1.75, 18.47], [1.75, 1.76, 31.48], [0.02, 0.02, 31.3], [1.75, 0.03, 29.54], [0.02, 1.76, 28.81], [1.75, 1.76, 26.84], [0.02, 0.03, 26.85], [1.75, 0.03, 24.86], [0.02, 1.76, 24.28], [1.75, 1.76, 22.68], [0.02, 0.02, 22.04], [1.75, 0.02, 20.12], [0.01, 1.76, 20.11]], "relaxed_positions_A": [[0.0, 0.0, 6.92], [1.73, 1.73, 8.44], [0.0, 0.0, 10.21], [1.73, 1.73, 11.84], [0.0, 0.0, 13.57], [1.74, 1.74, 15.35], [0.01, 0.01, 17.0], [1.74, 1.75, 18.72], [1.74, 1.75, 31.72], [0.01, 0.01, 31.54], [1.75, 0.01, 29.78], [0.01, 1.75, 29.05], [1.74, 1.75, 27.09], [0.01, 0.02, 27.09], [1.74, 0.02, 25.1], [0.01, 1.75, 24.5], [1.74, 1.75, 22.89], [0.01, 0.01, 22.29], [1.74, 0.01, 20.34], [0.01, 1.75, 20.33]], "largest_force_eV_per_A": 0.017}, "run_times": ["structure search with the learned potential PET-MAD and D3 (20 atoms): 122 s on 16 vCPUs (AMD EPYC).", "r²SCAN+rVV10 relaxation of a slab in our DFT code (20 atoms): 151 s on 16 vCPUs (AMD EPYC).", "r²SCAN+rVV10 single point of a slab in our DFT code, 3 runs (20 atoms): 100 to 116 s each on 16 vCPUs (AMD EPYC).", "r²SCAN+rVV10 relaxation of a slab in our DFT code, 4 runs (8 to 12 atoms): 15 to 35 s each on 16 vCPUs (AMD EPYC, Intel Xeon).", "r²SCAN+rVV10 single point of a slab in our DFT code, 4 runs (8 to 12 atoms): 8 to 20 s each on 16 vCPUs (AMD EPYC, Intel Xeon).", "r²SCAN+rVV10 relaxation of a slab in our DFT code, 2 runs (20 atoms): 126 to 183 s each on 16 vCPUs (AMD EPYC)."]}